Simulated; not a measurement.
{"formula": "Al2Mo3O12", "space_group": "Pbcn", "property": "pair of antisites", "of": {"defect": "Al and Mo on each other's sites", "charge": 0}, "method": {"name": "r²SCAN supercell, relaxed in a fixed cell", "program": "dft", "known_error": "It wasn't checked against measurement; in seven tests a larger cell changed it by up to 0.34 eV, and may change it by more where the two atoms aren't neighbours or leave their sites."}, "notes": ["Those differ slightly, which adds to the error of any difference between the runs, and can by itself fail a check.", "Two nearby atoms of unlike elements, from among Al and Mo, were exchanged in a supercell of 136 atoms that repeats every 12.9 Å, and all atoms were relaxed in the fixed cell.", "Only the neutral defect was calculated, though in a crystal with a gap a charged one may cost less.", "An element's sites are numbered in the order in which the structure lists them.", "The remaining notes are on the crystal's structure and ground state.", "In a wide-gap oxide of Ti, V, Nb, Ta, Mo or W, the gap in r²SCAN is typically 0 to 15% below the measured edge of absorption, by our tests."], "structure": {"cell": {"a": 12.541, "b": 9.048, "c": 9.13}, "sites": [["Al", "8d", 0.1195, 0.2502, 0.0356], ["Mo", "4c", 0, 0.5242, 0.25], ["Mo", "8d", 0.1452, 0.1019, 0.3799], ["O", "8d", 0.0208, 0.1796, 0.4239], ["O", "8d", 0.0628, 0.3652, 0.8825], ["O", "8d", 0.0965, 0.4102, 0.1667], ["O", "8d", 0.1401, 0.0906, 0.9069], ["O", "8d", 0.1722, 0.1365, 0.1935], ["O", "8d", 0.2439, 0.1802, 0.4929]], "relaxed_in": "r²SCAN", "starting_structure": "a calculated one from the Materials Project"}, "values": {"energy_to_exchange_two_nearby_atoms_eV": 4.66}, "ground_state": {"method": "r²SCAN", "program": "dft", "energy_above_hull_meV_per_atom": 0, "magnetic_order": "none"}, "notes_on_the_results": {"notes": ["The cheapest pair is Al–Mo1 (3.50 Å), whose exchange takes 4.66 eV.", "The mean distance to the atoms that were nearest to each site goes from 1.89 to 1.91 Å with Mo on Al's site (6 O, which end at 1.73 to 2.06 Å) and from 1.76 to 1.78 Å with Al on Mo1's site (4 O, which end at 1.69 to 1.91 Å). The distances that shorten by 0.4 Å or more, to under 3.6 Å, are 1 Mo–O from 3.46 to 2.30 Å, 1 Al–Mo from 3.43 to 3.03 Å, 1 Mo–O from 4.10 to 3.56 Å, 1 O–O from 3.28 to 2.69 Å, 1 O–O from 4.08 to 3.12 Å and 1 O–O from 3.61 to 3.13 Å. One O atom moves by 0.8 Å.", "The crystal's gap in r²SCAN is 4.22 eV, and the swap leaves 2.0 electrons in it, about 0.3 eV above the valence band, and 8.0 electrons in it, about 1.1 eV above the valence band (from 0.8 to 1.5 eV in this cell), and 2.0 empty states in it, about 2.3 eV above the valence band, and 4.0 empty states in it, about 2.9 eV above the valence band. Further empty levels lie down to about 0.3 eV under the conduction band.", "A learned potential (PET-OMat) gave DFT its first guesses, and found no other low minimum by pushing the atoms around this pair, leaving aside any in which it goes back. Also relaxed: Al–Mo2 (3.43 Å), 0.06 eV higher; Al–Mo2 (3.54 Å), 0.20 eV higher; Al–Mo1 (3.63 Å), 0.22 eV higher; Al–Mo2 (3.50 Å), 0.28 eV higher; Al–Mo2 (3.66 Å), 0.35 eV higher."]}, "run_times": {"this_property": ["The learned potential PET-OMat, relaxations of a supercell with an antisite pair (136 atoms, 6 defect positions): 5.9 min on 16 vCPUs (AMD EPYC).", "r²SCAN relaxation in a fixed cell, 11 runs (136 atoms, 4 k-points): from 84 s (7 steps) to 8.2 min (spin-polarised, 18 steps) on 16 vCPUs (AMD EPYC), summing to 38 min.", "r²SCAN single point, 19 runs: from 28 s (68 atoms, 32 k-points) to 3.3 min (136 atoms, 4 k-points, spin-polarised) on 16 vCPUs (AMD EPYC), summing to 34 min.", "r²SCAN single point (68 atoms, 8 k-points): 47 s on 4 vCPUs (AMD EPYC).", "r²SCAN relaxation in a fixed cell (136 atoms, 4 k-points, spin-polarised, 12 steps): 49 min on 16 vCPUs (AMD EPYC).", "Together these used 34 vCPU-hours.", "Its runs, timed or not, include those on the perfect crystal."]}}